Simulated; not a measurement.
{"formula": "C6H5F", "space_group": "P4_32_12", "property": "Bader charges", "method": {"name": "r²SCAN+rVV10, with Bader's analysis of the density", "program": "our DFT code", "known_error": "In our tests on over 100 crystals, our DFT code's and VASP's mean charges of an element differed by 0.01 e in the median, and by about 0.3 e at most, in perchlorates, where our DFT code's match a calculation with all the electrons."}, "notes": ["Sites are numbered by element in the order of the structure's list, and are given only where an element's atoms differ by 0.05 e or more.", "A Bader charge is not an oxidation state: in a salt it's usually smaller, and in an alloy it also counts how the atoms share the space.", "Our own script averages the atoms' charges, and gives any maximum of the density on a bond between two like atoms of a non-metal or metalloid to those atoms.", "The remaining notes are on the crystal's structure and ground state.", "In a crystal of molecules, the gap in r²SCAN+rVV10 was typically 35 to 45% narrower than by G₀W₀ in our tests."], "values": {"mean_charges_e": {"C": 0.05, "H": 0.08, "F": -0.7}, "charges_of_unlike_sites_e": {"C1": 0.43, "C2": -0.05, "C3": 0.0, "C4": -0.03}, "mean_basin_volumes_Å3": {"C": 11.0, "H": 6.4, "F": 15.6}}, "structure": {"cell": {"a": 5.622, "c": 14.372}, "sites": [["C", "4a", 0.0125, 0.0125, 0], ["C", "4a", 0.6674, 0.6674, 0], ["C", "8b", 0.0454, 0.8145, 0.9445], ["C", "8b", 0.1311, 0.359, 0.4445], ["H", "4a", 0.531, 0.531, 0], ["H", "8b", -0.0148, 0.6114, 0.1508], ["H", "8b", 0.2037, 0.7984, 0.9021], ["F", "4a", 0.1832, 0.1832, 0]], "relaxed_in": "r²SCAN+rVV10", "starting_structure": "a measured one from the Crystallography Open Database"}, "ground_state": {"method": "r²SCAN+rVV10", "program": "our DFT code", "energy_above_hull_meV_per_atom": 192, "magnetic_order": "none"}, "notes_on_the_results": {"notes": ["The remaining notes are on the crystal's structure and ground state.", "Its volume ends 7% smaller than in the measured structure from which it began. The calculation leaves out thermal and zero-point expansion."]}, "run_times": {"this_property": ["Our DFT code, r²SCAN+rVV10 single point with Bader charges (48 atoms, 100 k-points): 24 s on 16 vCPUs (AMD EPYC)."]}}